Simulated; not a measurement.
{"formula": "Rb2HgNiF6", "space_group": "Fm-3m", "property": "electric field gradients and quadrupole couplings", "method": {"name": "r²SCAN+U (U = 2.4 eV on Ni)", "program": "our DFT code", "known_error": "In our tests on 74 crystals, none a known magnet or with a U, 83 quadrupole couplings lay typically 10% from the measured ones, but small ones can be far off, and in four salts with nearly degenerate d orbitals Fe's Mössbauer splittings were mostly 1.6 to 3 times too large."}, "notes": ["The gradients are for atoms at rest. Vzz is the tensor's principal value of largest size. A coupling is the size of eQVzz/h, for the isotope's tabulated quadrupole moment Q (Stone, IAEA, INDC(NDS)-0833, 2021).", "Spin–orbit coupling is left out, which can move the gradients at and beside Hg. In our tests it moved some heavy elements' by next to nothing, and Bi's in Bi₂Se₃ by over half.", "The gradient at Ni is less sure than the known error says. In our repeats of gradients over 0.3 × 10²¹ V/m² that passed our other checks, our DFT code's and VASP's sizes differed by over a quarter at 17 of 48 sites of Ni and 12 of 44 of Ir, against 4% of all others.", "The gradients are those of the magnetic state, whose order, uneven filling of the orbitals or slight distortion can give a site a gradient or an asymmetry that the structure's symmetry forbids. Where it makes a site's atoms differ, the largest is given. An NQR line leaves out the hyperfine field of that order, which would split it.", "The remaining notes are on the crystal's structure and ground state.", "In our tests on five chlorides and bromides, the gap in r²SCAN with a U was up to 1.5 eV too narrow. We have tested no fluoride, whose gap may be several eV too narrow.", "r²SCAN+U can choose the wrong magnetic order, or give one to a crystal that really has none."], "values": {"sites": {"Rb": {"Vzz_1e21_V_per_m2": -0.007, "asymmetry": 0.0, "isotope": "87Rb", "quadrupole_coupling_size_MHz": 0.024, "highest_NQR_line_MHz": 0.012}, "Hg": {"Vzz_1e21_V_per_m2": null}, "Ni": {"Vzz_1e21_V_per_m2": 0.024, "asymmetry": 0.0, "isotope": "61Ni", "quadrupole_coupling_size_MHz": 0.096, "highest_NQR_line_MHz": 0.048}, "F": {"Vzz_1e21_V_per_m2": 11.2, "asymmetry": 0.0, "Vzz_axis": "along ⟨100⟩ (towards a neighbouring Ni)"}}}, "structure": {"cell": {"a": 8.587}, "sites": [["Rb", "8c", 0.25, 0.25, 0.25], ["Hg", "4a", 0, 0, 0], ["Ni", "4b", 0.5, 0.5, 0.5], ["F", "24e", 0.2663, 0, 0]], "relaxed_in": "r²SCAN+U (U = 2.4 eV on Ni)", "starting_structure": "a calculated one from the Alexandria database"}, "ground_state": {"method": "r²SCAN+U", "program": "our DFT code", "energy_above_hull_meV_per_atom": 0, "magnetic_order": "antiferromagnetic"}, "notes_on_the_results": {"notes": ["In 10²¹ V/m², Vzz comes out as +0.13 (asymmetry 0.00) at Hg. That isn't given as a value, since this run lacks the harder PAW data that we use for that element.", "Among the atoms of F, Vzz lies along 3 different directions.", "By Löwdin's projections, F's p orbital along the axis of Vzz holds 1.83 electrons, and the two across it 1.97 each on average. These counts move charge from anions to cations, so they compare only between sites with like neighbours, and to about 0.03 electron. In our tests an imbalance of under 0.2 electron followed the gradient poorly."]}, "run_times": {"this_property": ["Our DFT code, r²SCAN+U single point with electric field gradients (20 atoms, 108 k-points, spin-polarised): 2.0 min on 4 vCPUs (Intel Xeon).", "Our DFT code, r²SCAN+U single point (20 atoms, 108 k-points, spin-polarised): 2.0 min on 4 vCPUs (Intel Xeon).", "Together these used 16 vCPU-minutes."]}}